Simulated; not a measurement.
{"formula": "Sr2Au4GaAl3", "space_group": "P-4m2", "property": "relaxed structure and formation energy", "method": {"name": "r²SCAN", "program": "our DFT code", "known_error": "On alloys and other crystals with few anions or none in our tests, it missed measured formation enthalpies by 0.05 eV per atom and volumes by 1.5% on average. Its competing phases and elements may have used any of our builds. Put on one zero, their energies agreed within 0.13 meV per atom in nine of ten, but about one magnetic run in fifty ended in another state."}, "notes": ["A learned potential took the relaxation's first steps, and DFT finished it. No distortion of lower symmetry was looked for, except any that an order of spins or orbitals brings, so the crystal may be unstable against one.", "The values with spin–orbit coupling rest on a further run, with no atom moved. All the others leave it out. In our tests on six compounds, our DFT code and VASP differed by 0.01 eV per atom on average in the coupling's effect on the formation energy.", "The hull is built from a list of measured and predicted phases of these elements, in the same method. Most of those were relaxed by a learned potential and then loosely by DFT, which in a few left the potential's cell as it was.", "In our tests the cohesive energies of 22 transition metals missed by 0.4 eV per atom on average, and a compound carries its elements' errors in proportion.", "The states at the Fermi level are averaged over about 0.1 eV.", "A label such as Au1 counts that element's sites, in the structure's order.", "The formation energy is relative to fcc Sr (ferromagnetic in r²SCAN, unlike the real metal; the moments lower that metal by about 8 meV per Sr atom), fcc Au, α-Ga and fcc Al.", "Our list of phases has no other structure of this formula, so none was compared."], "structure": {"cell": {"a": 4.492, "c": 10.533}, "sites": [["Sr", "2g", 0, 0.5, 0.2514], ["Au", "1a", 0, 0, 0], ["Au", "1b", 0.5, 0.5, 0], ["Au", "2g", 0, 0.5, 0.6314], ["Ga", "1c", 0.5, 0.5, 0.5], ["Al", "1d", 0, 0, 0.5], ["Al", "2g", 0, 0.5, 0.8762]], "relaxed_in": "r²SCAN", "before_relaxation": {"source": "a calculated one from the Alexandria database", "space_group": "P-4m2", "cell": {"a": 4.523, "c": 10.659}, "sites": [["Sr", "2g", 0, 0.5, 0.2515], ["Au", "1a", 0, 0, 0], ["Au", "1b", 0.5, 0.5, 0], ["Au", "2g", 0, 0.5, 0.6334], ["Ga", "1c", 0.5, 0.5, 0.5], ["Al", "1d", 0, 0, 0.5], ["Al", "2g", 0, 0.5, 0.876]]}}, "values": {"formation_energy_eV_per_atom": -0.676, "energy_above_hull_meV_per_atom": 14, "cohesive_energy_eV_per_atom": 3.77, "band_gap_eV": 0.0, "states_at_fermi_level_per_eV_per_atom": 0.44, "unenhanced_sommerfeld_coefficient_mJ_per_K2_per_mol_of_atoms": 1.04, "density_g_per_cm3": 8.7, "volume_Å3_per_atom": 21.25, "magnetic_order": "none", "formation_energy_with_spin_orbit_eV_per_atom": -0.701, "band_gap_with_spin_orbit_eV": 0.0, "states_at_fermi_level_with_spin_orbit_per_eV_per_atom": 0.44, "dimensions_of_bonding": 3, "is_polar": false, "nearest_neighbours_Å": {"Au–Al": 2.58, "Au–Ga": 2.64, "Sr–Au": 3.41}, "neighbours": {"Sr": "8 Au (4 at 3.41 and 4 at 3.47 Å), 6 Al at 3.45 Å and 2 Ga at 3.45 Å", "Au1 and Au2": "4 Al at 2.60 Å, 4 Au at 3.18 Å and 4 Sr at 3.47 Å [distorted cuboctahedron]", "Au3": "3 Al (1 at 2.58 and 2 at 2.64 Å), 2 Ga at 2.64 Å and 4 Sr at 3.41 Å", "Ga": "4 Au at 2.64 Å, 4 Al at 3.18 Å and 4 Sr at 3.45 Å [distorted cuboctahedron]", "Al1": "4 Au at 2.64 Å, 4 Ga at 3.18 Å and 4 Sr at 3.45 Å [distorted cuboctahedron]", "Al2": "5 Au (1 at 2.58 and 4 at 2.60 Å) and 4 Sr at 3.45 Å"}, "lowest_mixture_of_other_formulas": [{"formula": "SrAu2Al2", "space_group": "I4/mmm", "share_of_atoms": 0.5, "formation_energy_eV_per_atom": -0.701, "structure_is_from": "OQMD"}, {"formula": "SrAu3Al2", "space_group": "Pnma", "share_of_atoms": 0.2, "formation_energy_eV_per_atom": -0.698, "structure_is_from": "the Materials Project"}, {"formula": "SrAuGa3", "space_group": "Cmcm", "share_of_atoms": 0.167, "formation_energy_eV_per_atom": -0.593, "structure_is_by_analogy": true}, {"formula": "SrAu2Al", "space_group": "Pnma", "share_of_atoms": 0.133, "formation_energy_eV_per_atom": -0.754, "structure_is_by_analogy": true}], "energy_above_that_mixture_meV_per_atom": 14}, "notes_on_the_results": {"notes": ["No lower state came from starting with parallel spins."]}, "run_times": {"relaxation_and_ground_state": ["The learned potential PET-MAD, first guess at the structure, which DFT may not use (10 atoms): 11 s on 4 vCPUs (AMD EPYC).", "Our DFT code, r²SCAN single point, 5 runs (10 atoms): from 13 s (144 k-points, light settings) to 30 s (432 k-points) on 4 vCPUs (AMD EPYC), summing to 1.8 min.", "Our DFT code, r²SCAN relaxation, 2 runs (10 atoms, 5 steps): 11 s (192 k-points) and 17 s (432 k-points) on 16 vCPUs (AMD EPYC).", "Our DFT code, r²SCAN single point with band energies (10 atoms, 216 k-points, bands at 121 k-points): 13 s on 16 vCPUs (AMD EPYC).", "Our DFT code, r²SCAN single point with density of states (10 atoms, 147 k-points, 1,176-point k-mesh for the density of states): 10 s on 16 vCPUs (AMD EPYC).", "Our DFT code, r²SCAN+SOC single point with density of states (10 atoms, 147 k-points, 1,176-point k-mesh for the density of states): 42 s on 16 vCPUs (AMD EPYC).", "Together these used 33 vCPU-minutes."]}}